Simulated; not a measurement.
{"formula": "YPd5Ga7", "space_group": "Imm2", "property": "Bader charges", "method": {"name": "r²SCAN, with Bader's analysis of the density", "program": "our DFT code", "known_error": "In our tests on over 100 crystals, our DFT code's and VASP's mean charges of an element differed by 0.01 e in the median, and by about 0.3 e at most, in perchlorates, where our DFT code's match a calculation with all the electrons."}, "notes": ["Sites are numbered by element in the order of the structure's list, and are given only where an element's atoms differ by 0.05 e or more.", "A Bader charge is not an oxidation state: in a salt it's usually smaller, and in an alloy it also counts how the atoms share the space.", "Our own script averages the atoms' charges, and gives any maximum of the density on a bond between two like atoms of a non-metal or metalloid to those atoms.", "Electrons between the atoms, as in an electride, count as an atom's unless the density has a maximum there."], "structure": {"cell": {"a": 5.466, "b": 9.098, "c": 8.53}, "sites": [["Y", "2a", 0, 0, 0], ["Pd", "2b", 0, 0.5, 0.2689], ["Pd", "8e", 0.2488, 0.2702, 0.7482], ["Ga", "2a", 0, 0, 0.365], ["Ga", "2a", 0, 0, 0.6556], ["Ga", "2b", 0, 0.5, 0.7398], ["Ga", "4d", 0, 0.3075, 0.4885], ["Ga", "4d", 0, 0.3443, 0.0152]], "relaxed_in": "r²SCAN", "starting_structure": "a calculated one from the Alexandria database"}, "values": {"mean_charges_e": {"Y": 1.75, "Pd": -0.69, "Ga": 0.24}, "charges_of_unlike_sites_e": {"Ga1": 0.19, "Ga2": 0.08, "Ga3": 0.33, "Ga4": 0.27, "Ga5": 0.27}, "mean_basin_volumes_Å3": {"Y": 15.7, "Pd": 18.1, "Ga": 15.1}}, "ground_state": {"method": "r²SCAN", "program": "our DFT code", "energy_above_hull_meV_per_atom": 81, "magnetic_order": "none"}, "run_times": {"this_property": ["Our DFT code, r²SCAN single point with Bader charges (13 atoms, 500 k-points): 66 s on 16 vCPUs (Intel Xeon)."]}}